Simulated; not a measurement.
{"material": "amorphous Sn₅₇Zn₂₆Ge₁₇ oxide", "family": "amorphous oxide semiconductors", "design": {"base": "Sn", "second": "Ge", "second_percent": 17, "third": "Zn", "third_percent": 26, "fourth": null, "fourth_percent": 0}, "nominal_atomic_percent": {"Ge": 6.2, "O": 63.5, "Sn": 20.8, "Zn": 9.49}, "method": "One cell of this glass, which learned potentials quenched from the melt and DFT then relaxed. One cell's values scatter about the glass's. Springs kept the hot anions from pairing. So fast a quench leaves more disorder than a real glass has, and the composition may really crystallise or unmix. VASP then calculated the cells in r²SCAN+rVV10 at one k-point, without spin. A cell counts as relaxed if no force is over 0.15 eV/Å. A learned potential proposes how the ions follow a strain or a field, and directions in which it slides are pinned. That can leave one cell's modulus a fifth too high. The moduli are Voigt's averages, an upper bound. Neighbours are counted within 1.32 times the cation's usual distance to its three nearest anions, and their means are over the cations. The mean bond length averages each kind of bond's median. The formation energy is from the elements' crystals and molecules, whose runs had their own cutoff and k-meshes, with no correction. The electrons' responses are plain r²SCAN's. ε∞ is from our DFT code, by perturbation theory on a 3×3×3 mesh, with the cells as VASP had relaxed them. The ions' part of κ is VASP's, with Born charges from a finite field at one k-point. The spectrum is VASP's, of independent electrons on a 3×3×3 mesh, with the empty bands raised by HSE06's shift. Tauc's line is fitted where α is 30,000 to 200,000 per cm, and no gap is given where it ends well below the cells' lowest transitions. The index is at 633 nm, from our DFT code's ε∞, with that spectrum's dispersion.", "check_against_measurements": {"summary": "Against measurements on dense films and bulk glasses of oxides and oxynitrides, this method's mean error, and its root-mean-square error in a change, were: density 1% low and 5% (45 cases); Young's modulus 18% low and 21% (29 cases); index 1% high and 3% (34 cases); dielectric constant κ 3% low and 37% (76 cases); Tauc gap 13% low and 23% (31 cases, and 1 with no value). Over amorphous materials of all sorts, they were 1% high and 2% for 50 bond lengths, and 1% high and 13% for 53 coordination numbers. No formation energy or thermal conductivity was compared. Those cases had ε∞ from VASP's finite field at one k-point, so the index and κ with our DFT code's ε∞ haven't been compared with measurements.", "properties": {"density": {"bar": "met", "least_change_taken_as_resolved": "12%"}, "Young's modulus": {"bar": "missed, with an error in a change of 21% (23% among films), against a bar of 11% and 64% for predicting no change", "least_change_taken_as_resolved": "26%"}, "refractive index": {"bar": "missed, with an error in a change of 4.1% among films, against a bar of 3.5% and 19% for predicting no change", "least_change_taken_as_resolved": "7%"}, "dielectric constant κ": {"bar": "missed, with an error in a change of 37% (45% among films), against a bar of 15% and 90% for predicting no change", "least_change_taken_as_resolved": "57%"}, "mean bond length": {"bar": "missed, with an error in a change of 2.7% among films, against a bar of 2% and 22% for predicting no change", "least_change_taken_as_resolved": "4%"}, "mean coordination number": {"bar": "missed, with an error in a change of 13% (15% among films), against a bar of 10% and 69% for predicting no change", "least_change_taken_as_resolved": "17%"}}}, "atoms_in_the_cell": {"Ge": 6, "O": 64, "Sn": 21, "Zn": 10}, "density_g_per_cm3": 5.907, "youngs_modulus_gpa": 101.132, "mean_coordination": 5.216, "mean_bond_length_angstrom": 2.01, "formation_energy_ev_per_atom": -1.699, "static_dielectric_constant": 13.161, "refractive_index": 2.048, "bulk_modulus_gpa": 99.646, "shear_modulus_gpa": 37.995, "electronic_dielectric_constant": 3.998, "hse06_gap_between_levels_at_gamma_ev": 2.381, "failures": [], "structure_from_the_learned_potential": {"cubic_cell_side_angstrom": 10.924, "positions_angstrom": {"Ge": [[6.586, 7.828, 0.567], [7.097, 2.956, 2.259], [8.282, 0.448, 1.127], [1.788, 7.38, 2.318], [3.227, 5.49, 4.942], [5.101, 5.898, 9.445]], "O": [[0.529, 6.088, 8.655], [8.87, 9.336, 5.62], [9.301, 3.514, 6.371], [4.16, 10.341, 5.202], [8.229, 5.432, 9.015], [8.633, 7.903, 8.255], [3.981, 0.082, 10.298], [6.301, 8.075, 5.856], [4.284, 4.4, 1.856], [10.879, 8.073, 10.671], [7.14, 10.327, 7.854], [7.159, 0.598, 10.75], [2.946, 6.709, 3.55], [2.192, 5.871, 6.255], [0.123, 8.878, 7.777], [10.148, 4.229, 3.586], [1.515, 9.147, 2.204], [3.617, 1.495, 6.814], [1.534, 10.895, 0.152], [8.411, 6.676, 3.971], [10.016, 9.482, 3.284], [4.794, 2.38, 4.539], [10.193, 6.44, 5.942], [8.459, 2.734, 9.286], [1.565, 6.02, 1.124], [2.797, 1.507, 3.334], [4.619, 10.009, 7.872], [1.434, 0.463, 5.428], [7.531, 10.393, 2.404], [5.759, 4.408, 8.809], [4.302, 10.107, 2.334], [3.387, 7.699, 1.306], [5.514, 1.796, 9.22], [7.31, 5.248, 6.213], [2.513, 4.09, 4.064], [0.927, 3.351, 1.518], [1.164, 3.05, 6.34], [2.93, 3.234, 8.889], [9.738, 1.278, 4.279], [3.397, 6.097, 9.292], [9.708, 5.31, 0.332], [8.265, 7.771, 0.278], [2.477, 8.625, 9.966], [3.427, 2.287, 0.508], [0.867, 8.44, 5.096], [5.017, 5.691, 4.339], [0.534, 2.529, 9.462], [5.635, 7.241, 8.472], [4.092, 4.194, 6.216], [7.304, 3.865, 3.781], [1.744, 0.187, 8.415], [9.913, 0.016, 0.947], [6.117, 7.507, 2.317], [5.767, 1.798, 2.148], [8.542, 2.087, 1.844], [5.658, 6.29, 0.189], [9.814, 10.457, 9.424], [2.671, 8.501, 7.066], [9.605, 0.801, 7.227], [5.607, 9.041, 10.722], [0.1, 6.877, 2.901], [6.394, 2.808, 6.79], [6.628, 0.158, 4.779], [6.747, 3.819, 0.777]], "Sn": [[2.749, 3.169, 2.134], [10.862, 4.998, 1.916], [2.759, 2.389, 5.226], [5.881, 9.944, 6.273], [9.992, 7.852, 4.466], [9.144, 9.768, 7.644], [9.037, 4.988, 4.984], [4.842, 0.6, 3.532], [0.995, 7.315, 6.853], [7.816, 3.85, 7.815], [2.786, 10.504, 6.799], [4.603, 2.942, 7.896], [4.535, 6.276, 2.119], [0.755, 9.693, 9.567], [5.862, 3.955, 5.184], [3.227, 9.729, 0.732], [5.828, 10.723, 9.491], [2.266, 1.566, 9.946], [10.57, 1.864, 5.937], [9.505, 6.821, 9.768], [8.528, 10.686, 4.094]], "Zn": [[1.192, 4.063, 8.351], [9.887, 1.463, 9.208], [1.798, 6.689, 10.213], [5.374, 2.401, 0.159], [6.607, 7.306, 4.189], [8.362, 4.047, 10.683], [1.073, 10.088, 3.967], [3.857, 8.139, 8.547], [10.375, 9.175, 1.345], [7.174, 7.038, 7.324]]}}, "structure_relaxed_by_dft": {"cubic_cell_side_angstrom": 10.899, "positions_angstrom": {"Ge": [[6.825, 8.364, 0.95], [7.044, 2.745, 2.441], [8.189, 0.229, 1.006], [1.795, 7.437, 2.366], [3.26, 5.58, 4.87], [5.168, 5.939, 9.482]], "O": [[0.539, 6.118, 8.587], [8.803, 9.36, 5.564], [9.273, 3.408, 6.278], [4.183, 10.352, 5.207], [8.251, 5.419, 8.987], [8.598, 7.917, 8.236], [3.963, 0.11, 10.307], [6.292, 8.072, 5.845], [4.395, 4.428, 1.962], [0.008, 8.043, 10.583], [7.133, 10.391, 7.791], [7.122, 0.729, 10.678], [3.059, 6.772, 3.488], [2.227, 5.962, 6.189], [0.104, 8.911, 7.752], [10.021, 4.142, 3.467], [1.483, 9.198, 2.268], [3.645, 1.524, 6.864], [1.469, 0.067, 0.168], [8.331, 6.587, 3.981], [9.677, 9.251, 3.107], [4.795, 2.363, 4.566], [10.176, 6.393, 5.914], [8.442, 2.747, 9.27], [1.609, 6.052, 1.158], [2.77, 1.554, 3.354], [4.632, 9.983, 7.836], [1.539, 0.552, 5.495], [7.346, 9.833, 1.957], [5.783, 4.417, 8.812], [4.311, 10.088, 2.272], [3.331, 7.777, 1.224], [5.487, 1.802, 9.203], [7.329, 5.214, 6.237], [2.528, 4.142, 4.053], [0.983, 3.359, 1.535], [1.153, 3.124, 6.335], [2.878, 3.293, 8.872], [10.176, 0.794, 4.263], [3.437, 6.122, 9.366], [9.778, 5.34, 0.297], [8.401, 7.82, 0.393], [2.458, 8.694, 9.886], [3.439, 2.388, 0.477], [0.735, 8.549, 5.065], [5.063, 5.679, 4.468], [0.477, 2.607, 9.453], [5.601, 7.211, 8.372], [4.024, 4.144, 6.253], [7.3, 3.722, 3.889], [1.716, 0.265, 8.417], [9.854, 10.833, 1.001], [6.058, 7.548, 2.377], [5.59, 1.794, 2.154], [8.206, 1.379, 2.475], [5.791, 6.259, 0.193], [9.728, 10.457, 9.408], [2.648, 8.537, 7.017], [9.602, 0.817, 7.187], [5.773, 9.027, 10.619], [0.144, 6.826, 2.983], [6.38, 2.775, 6.804], [6.635, 0.08, 4.571], [7.03, 3.536, 0.906]], "Sn": [[2.819, 3.218, 2.151], [10.89, 5.01, 1.912], [2.797, 2.473, 5.287], [5.918, 9.94, 6.213], [9.876, 7.815, 4.465], [9.11, 9.771, 7.585], [9.024, 4.924, 4.951], [4.694, 0.591, 3.535], [0.982, 7.369, 6.786], [7.807, 3.825, 7.786], [2.819, 10.536, 6.84], [4.583, 2.993, 7.936], [4.562, 6.337, 1.805], [0.724, 9.738, 9.548], [5.826, 3.946, 5.247], [3.112, 9.783, 0.743], [5.772, 10.707, 9.441], [2.214, 1.657, 9.944], [10.641, 1.811, 5.906], [9.526, 6.816, 9.689], [8.502, 10.663, 3.913]], "Zn": [[1.159, 4.129, 8.314], [9.86, 1.487, 9.148], [1.812, 6.748, 10.205], [5.417, 2.359, 0.176], [6.486, 7.168, 4.225], [8.398, 4.123, 10.636], [0.88, 10.25, 3.948], [3.835, 8.081, 8.485], [10.005, 8.906, 1.21], [7.164, 7.019, 7.291]]}}, "run_times": ["r²SCAN response to a field in our DFT code, 4 runs (99 to 101 atoms): 27 to 38 s each on one H100."]}